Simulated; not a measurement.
{"formula": "Ag2CuAsO4", "space_group": "P1", "property": "point defect", "of": {"defect": "Cu on Ag's site", "site": ["Ag", "1a", 0, 0, 0]}, "method": {"name": "HSE06 supercell at one k-point, with the atoms held where r²SCAN left them after a search in PBEsol, and corrected for its size", "program": "VASP 6.6.1, with our DFT code for the band gap and the permittivities, and pydefect 0.10.1 for the correction", "known_error": "This sort of defect wasn't checked systematically, but donors' levels deeper than 0.1 eV were 0.3 eV from measured ones on average, and anion vacancies' 0.5 eV."}, "notes": ["Where Cu has a partly filled d or f shell, its levels are less sure, since its structures and spins come from semilocal functionals, and a hybrid too can misplace such a shell.", "An electron that might trap itself beside it wasn't sought. Only the nearest neighbours are listed, so longer bonds may be left out.", "The remaining notes are on the crystal's structure and ground state.", "r²SCAN binds monovalent Cu in oxides too weakly against divalent Cu and the metal, by about 0.1 eV for each Cu atom in our test against measurement. So it makes Cu₂O unstable against CuO and Cu, though the real one is stable.", "r²SCAN puts Cu's and Ag's filled d levels too high, so such a compound's gap is typically 0.8 to 1.5 eV too narrow, and can close."], "structure": {"cell": {"a": 4.998, "b": 5.058, "c": 5.294, "alpha": 63.7, "beta": 64.95, "gamma": 85.22}, "sites": [["Ag", "1a", 0, 0, 0], ["Ag", "1a", 0.1661, 0.7502, 0.5344], ["Cu", "1a", 0.3814, 0.6061, 0.9755], ["As", "1a", 0.7407, 0.3126, 0.4837], ["O", "1a", 0.0924, 0.2628, 0.2618], ["O", "1a", 0.5272, 0.9908, 0.6308], ["O", "1a", 0.6147, 0.5976, 0.2576], ["O", "1a", 0.753, 0.3794, 0.7667]], "relaxed_in": "r²SCAN", "starting_structure": "a calculated one from the Alexandria database"}, "values": {"host_band_gap_eV": 1.1, "stable_charges": [1, 0], "transition_levels": [{"charges": "+1/0", "above_valence_band_eV": 0.63, "below_conduction_band_eV": 0.46}]}, "ground_state": {"method": "r²SCAN", "program": "our DFT code", "energy_above_hull_meV_per_atom": 71, "magnetic_order": "none"}, "notes_on_the_results": {"notes": ["Charges from +2 to −2 were calculated, in a supercell of 64 atoms whose images lie 10.1 Å apart. There, at one mean-value k-point, away from Γ, VASP relaxed 16 defect structures with PBEsol, and then, with r²SCAN, the best at each charge that the defect held. A relaxation stops, often at its first step in the second functional, once it is predicted to gain under 4 meV more in the first or 8 meV in the second, and that gain is counted. One that runs out of steps may have up to 50 meV left. The size correction (after Kumagai and Oba) uses a static permittivity of 10.7 to 12.7 by axis. Of two sites it is on the one that is lowest at a charge of 0, by 0.17 eV in PBEsol. Its other charges were started only there, and on another site its levels may differ.", "VASP then ran HSE06 on three of the defect's structures and on the perfect cell, with the atoms held. Those are the states that were stable in r²SCAN or might become so, with any other spin that lay lowest in PBEsol but that neither of the two could hold, and the hybrid hasn't tested any other charge. The valence-band top is the perfect cell's highest level, moved by r²SCAN's step from its k-point to the true top, and the gap of 1.1 eV is HSE06's by our DFT code.", "As the Fermi level rises through the gap, the defect's charge goes from +1 to 0. (+1/0) lies 0.63 eV above the valence-band top and 0.46 eV below the conduction-band bottom. No negative state was found to be stable in the gap.", "Counting from the valence-band top, the study from r²SCAN's energies, in the same gap, has (+1/0) at 0.84 eV.", "At a charge of 0, it has 4 O at 2.03 to 2.56 Å and 1 Cu at 2.55 Å, where Ag had 4 O at 2.35 to 2.54 Å and 1 Cu at 2.65 Å, and lies 0.3 Å off the site. At a charge of +1, with one unpaired electron and 78% of the atoms' spin on two Cu, it has 4 O at 1.99 to 2.60 Å and 1 Cu at 2.56 Å, where Ag had 4 O at 2.35 to 2.54 Å and 1 Cu at 2.65 Å, and lies 0.3 Å off the site."]}, "run_times": {"this_property": ["Our DFT code, r²SCAN single point (8 atoms, 100 k-points): 7 s on 4 vCPUs (Intel Xeon 6975P-C).", "Our DFT code, HSE06 single point with band energies (8 atoms, 150 k-points, bands at 2 k-points): 2.1 min on 16 vCPUs (AMD EPYC).", "Our DFT code, r²SCAN single point with band energies (8 atoms, 180 k-points, bands at 4 k-points): 24 s on 4 vCPUs (Intel Xeon 6975P-C).", "Our DFT code, r²SCAN DFPT Γ-point phonons, permittivity and Born charges with their ground state (8 atoms, 216 k-points, further k-points of its own for the field's response): 1.9 min on 16 vCPUs (AMD EPYC).", "pydefect, finite-size charge corrections, 20 runs: 2 to 6 s each on 4 vCPUs, summing to 53 s.", "Its runs, timed or not, include those on the perfect crystal, and the semilocal search for the defect's structures."]}}